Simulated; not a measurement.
{"formula": "Ag5SF4", "space_group": "I4/m", "property": "orbital make-up of the electronic states", "method": {"name": "r²SCAN, with Löwdin's projections of the states", "program": "our DFT code", "known_error": "In our tests on 61 crystals, our DFT code and VASP agreed within 0.05 eV on a centre and 1 point on a share nine times in ten, but another choice of orbitals often changes a share by 10 to 60% of itself, and typically moves a centre by 0.1 eV, or by 0.3 for an early metal's d and 0.7 for a metal's p."}, "notes": ["Our DFT code projects the states on free atoms' orbitals, made orthogonal by Löwdin's method, and our own script averages over energy, so counts and shares are approximate.", "A shell's centre is the mean energy of the middle 80% of its filled states, over all its element's atoms, and its marks are the means around their 10% and 90% points. Its count includes its share of the bonds, so a formally empty shell has one too.", "What a shell has below the lowest energy that is counted, as in the 2s bands of N, O and F, is left out, so its count can be short.", "Energies are from the Fermi level, and states are counted down to −12 eV. A shell may have gaps between its marks, so its centre is a mean and needn't be a level. Weight in a distant band can pull a mark far out, and the centre too.", "Densities of states are of both spins, and are converged to about 5%, except beside narrow peaks and in dips. Those at the Fermi level are averaged over about 0.1 eV, so beside a steep edge they take in its tail.", "The rest of the states lies in shells that aren't named, such as most elements' outer s, or in no orbital, as between the atoms. Most metals' empty p shells aren't projected on, so their neighbours' counts and shares take in part of that weight."], "values": {"filled_shells": {"Ag 4d": {"electrons_per_atom": 9.8, "centre_eV": -2.57, "lower_mark_eV": -4.7, "upper_mark_eV": -1.4}, "S 3p": {"electrons_per_atom": 4.8, "centre_eV": -3.7, "lower_mark_eV": -5.8, "upper_mark_eV": -0.3}, "F 2p": {"electrons_per_atom": 5.7, "centre_eV": -4.25, "lower_mark_eV": -5.4, "upper_mark_eV": -1.6}}, "states_at_the_fermi_level_per_eV_per_atom": 0.48, "mean_states_per_eV_per_atom_in_ranges_from_the_fermi_level": {"−1.5 to 0 eV": 0.63, "−0.3 to 0 eV": 0.64, "0 to 0.3 eV": 0.33, "0 to 1.5 eV": 0.071}, "shares_at_the_fermi_level_percent": {"Ag 4d": 49, "S 3p": 29, "F 2p": 14, "the rest": 8}, "states_at_the_fermi_level_per_eV_per_atom_of_its_element": {"Ag 4d": 0.47, "S 3p": 1.36, "F 2p": 0.17}}, "structure": {"cell": {"a": 7.858, "c": 4.92}, "sites": [["Ag", "2a", 0, 0, 0], ["Ag", "8h", 0.2072, 0.3869, 0], ["S", "2b", 0, 0, 0.5], ["F", "8h", 0.073, 0.6804, 0]], "relaxed_in": "r²SCAN", "starting_structure": "a calculated one from the Alexandria database"}, "ground_state": {"method": "r²SCAN", "program": "our DFT code", "energy_above_hull_meV_per_atom": 4, "magnetic_order": "none"}, "notes_on_the_results": {"notes": ["Within 1.5 eV of the Fermi level the density of states, per eV and atom and averaged over about 0.1 eV, is highest (1.35) at −1.45 eV. Unaveraged, it is under 0.002, as in a gap or a very light band, from about +0.33 to +1.03 eV."]}, "run_times": {"this_property": ["Our DFT code, r²SCAN single point with density of states (10 atoms, 9×9×9 k-mesh, 16×16×16 k-mesh for the density of states): 41 s on 16 vCPUs (AMD EPYC)."]}}